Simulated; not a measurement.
{"property": "core-level binding energies and their shifts (XPS)", "surface": "Ir(111), with a quarter layer of O in fcc hollows (2×2)", "species": "SiBr4 (silicon tetrabromide), adsorbed whole. 3 of its Br are each bonded to 1 Ir of the surface; its Si is bonded to 1 Ir and 1 O of the surface.", "structure_from": "r²SCAN+rVV10 in our DFT code relaxed it, after a search with a learned potential. It's the lowest structure found in which the adsorbate stays whole, but the search also met a lower product of a reaction. In that functional it lies at -1.78 eV from the clean slab and the free adsorbate.", "series": ["Core levels after adsorption of the compounds SiX4 on Ir(111), with a quarter layer of O in fcc hollows (2×2), changing the ligands"], "slab": "The slab was cut from the bulk crystal, with 4 atomic layers. The lowest 2 are held at the bulk's places. Here its cell has 64 Ir, 4 O, Si and 4 Br in all, on 1.02 nm², which makes 0.98 of the added species per nm².", "definition": "A binding energy is the energy that takes one electron out of that atom's core shell, with the other electrons relaxed and the nuclei held, as in the main line of an X-ray photoelectron spectrum (XPS). It counts from the Fermi level. For a shift from a gas, the clean face's work function is added. A shift is this line less the other, so that a positive one is a higher binding energy. Its initial-state part is the change in the depth of the shell's Kohn–Sham level without a hole, and its final-state part is the rest, which is negative where the hole is better screened. Satellites, multiplets and vibrations are left out.", "method": "Plane-wave PAW DFT in VASP 6.6.1, in r²SCAN, RPBE and PBEsol, all on that one structure, with a cutoff of 450 eV, real-space projectors, Gaussian smearing of 0.15 eV, a shifted 3×3 mesh, and the Coulomb kernel cut off across the vacuum. The PAW files are Ir, O, Si_GW and Br_GW. Each energy is the difference of two self-consistent total energies, with and without the hole (ΔSCF). The hole is spherical and has no spin, and the rest of the core is frozen. The runs have no spin. The electron goes to the Fermi level. Our own classical correction, for a charge and its mirror image with the calculated dipole, takes out the repulsion of the hole's periodic images. Charges are Bader's, from critic2, and count the hole's own. They're only a rough guide to a shift, since a hole makes its atom's basin swell, and the border between two atoms of one element moves easily. So a species' gain of Bader electrons overstates what the hole draws from the slab, most of all where its atom is bonded to the surface. A bond here is a distance within about 0.4 Å of the sum of two covalent radii.", "scale": "The calculation gives only differences, so each functional is made to match one measured line of each element, which no shift depends on: Si 2p3/2 at 107.1 eV in SiH4 gas (our estimate from the 107.3 eV that Ozaki et al., 2016 give for Si 2p, which we take for the doublet's centre); Br 3d5/2 at 77.36 eV in HBr gas (as given by Beach, 1985); Ir 4f7/2 at 60.8 eV from the Fermi level in iridium (as given by the X-Ray Data Booklet); O 1s at 539.9 eV in H2O gas (as given by Ozaki et al., 2016).", "known_errors": "Our lab check was on faces of metals, clean and with atoms or small molecules. r²SCAN missed 19 measured shifts of the substrate's own top atoms by 0.07 eV on average, or 20% of their mean size (RPBE by 0.06 eV and PBEsol by 0.06 eV), and by 0.1 at most, and had the right sign in 15 of the 15 of 0.2 eV or more. It missed 34 binding energies by 0.20 eV on average, or 0.05% (RPBE by 0.26 eV and PBEsol by 0.27 eV), and by 0.7 at most. In a change of those from one species or surface to another it missed by 0.29 eV, or 23% of the changes' mean size. That met our own marks. It had no case like this one, with such a species on this sort of substrate, so these values' errors may be larger. On the molecules by which we chose the PAW files, r²SCAN's shifts differed on average from those of all-electron PySCF, whose whole core relaxes, by 0.18 eV for Si (7%; 6 molecules; 0.11 eV in the final-state part alone), 0.08 eV for Br (3%; 4 molecules; 0.01 eV in the final-state part alone) and 0.03 eV for O (2%; 8 molecules; 0.05 eV in the final-state part alone). No all-electron calculation has tested the frozen core of Ir. In tests on Al, Cu or Ru, a line moved by 0.02 eV on average and 0.07 at most with the holes twice as far apart, at the same coverage (6 holes, in PBEsol); by 0.01 eV on average and 0.02 at most with a finer k-mesh (6 holes, in PBEsol); by 0.04 eV on average and 0.14 at most with a cutoff of 600 eV and exact projectors (6 holes, in r²SCAN). At the top of a tall species the holes' distance moved one by 0.11 eV. No thicker slab of a metal was tested. No shift of a surface species from a free molecule was checked against measurements, and such a one also has the error of the face's vacuum level. The lines are for this coverage, and include the field of the species in the other cells. In three PBEsol tests outside metals, a quarter of the coverage moved a line by 0.14 to 0.37 eV, or 14 to 27% of the species' change to the vacuum level. A line also depends on its structure: bonds 0.02 Å shorter moved one molecule's Hf 4f by 0.22 eV.", "substrate": {"about": "Its own lines are of a hole in a supercell of 64 atoms of the bulk crystal, at the slab's calculated lattice. The scales' crystals have lattices of their own, so even a pure metal's line can differ a little from the one that sets its scale.", "binding_energy_eV": {"Ir 4f7/2": {"r²SCAN": 60.81, "RPBE": 60.81, "PBEsol": 60.81}}, "clean_face's_work_function_eV": {"r²SCAN": 5.71, "RPBE": 5.47, "PBEsol": 5.73}, "work_function_with_the_species_in_r²SCAN_eV": 5.54}, "lines": [{"line": "Si 2p3/2", "atom": "Si1", "which_is": "Si in SiBr4, bonded to 4 Br, and to O and Ir of the surface", "atoms_like_it_with_itself": 1, "bond_lengths_ang": {"Br": [2.24, 2.5, 2.52, 2.52], "surface O": [1.71], "surface Ir": [2.45]}, "height_over_the_clean_face's_outermost_heavy_atom_ang": 1.2, "binding_energy_eV": {"r²SCAN": 101.37, "RPBE": 101.3, "PBEsol": 101.33}, "shifts": [{"from": "free SiBr4's Si bonded to 4 Br", "eV": {"r²SCAN": -2.57, "RPBE": -2.56, "PBEsol": -2.41}, "initial-state_part_in_r²SCAN_eV": 0.21, "final-state_part_in_r²SCAN_eV": -2.78}], "in_r²SCAN": {"bader_charge_without_and_with_the_hole_e": [2.32, 1.38], "species'_gain_of_bader_electrons_with_the_hole": 1.19, "correction_for_the_hole's_images_already_included_eV": 0.0}}, {"line": "Br 3d5/2", "atom": "Br2", "which_is": "Br in SiBr4, bonded to Si, and to Ir of the surface", "atoms_like_it_with_itself": 3, "bond_lengths_ang": {"Si": [2.52], "surface Ir": [2.51]}, "height_over_the_clean_face's_outermost_heavy_atom_ang": 1.3, "binding_energy_eV": {"r²SCAN": 68.62, "RPBE": 68.75, "PBEsol": 68.74}, "shifts": [{"from": "free SiBr4's Br bonded to Si", "eV": {"r²SCAN": -2.21, "RPBE": -2.22, "PBEsol": -2.05}, "initial-state_part_in_r²SCAN_eV": 0.61, "final-state_part_in_r²SCAN_eV": -2.82}], "in_r²SCAN": {"bader_charge_without_and_with_the_hole_e": [-0.37, 0.07], "species'_gain_of_bader_electrons_with_the_hole": 0.71, "range_of_the_like_atoms'_initial-state_shifts_from_this_one_eV": [-0.01, 0.1], "correction_for_the_hole's_images_already_included_eV": -0.01}}, {"line": "Br 3d5/2", "atom": "Br3", "which_is": "Br in SiBr4, bonded to Si", "atoms_like_it_with_itself": 1, "bond_lengths_ang": {"Si": [2.24]}, "height_over_the_clean_face's_outermost_heavy_atom_ang": 3.4, "binding_energy_eV": {"r²SCAN": 68.91, "RPBE": 69.01, "PBEsol": 68.97}, "shifts": [{"from": "free SiBr4's Br bonded to Si", "eV": {"r²SCAN": -1.92, "RPBE": -1.96, "PBEsol": -1.82}, "initial-state_part_in_r²SCAN_eV": 0.04, "final-state_part_in_r²SCAN_eV": -1.96}], "in_r²SCAN": {"bader_charge_without_and_with_the_hole_e": [-0.63, 0.0], "species'_gain_of_bader_electrons_with_the_hole": 0.72, "correction_for_the_hole's_images_already_included_eV": -0.12}}, {"line": "Ir 4f7/2", "atom": "Ir4", "which_is": "surface Ir bonded to O and 9 Ir, and to Br of the species", "atoms_like_it_with_itself": 1, "bond_lengths_ang": {"O": [2.04], "Ir": "2.62 to 2.91", "species Br": [2.67]}, "height_over_the_clean_face's_outermost_heavy_atom_ang": -1.1, "binding_energy_eV": {"r²SCAN": 60.75, "RPBE": 60.75, "PBEsol": 60.76}, "shifts": [{"from": "the substrate's own line", "eV": {"r²SCAN": -0.05, "RPBE": -0.06, "PBEsol": -0.05}, "initial-state_part_in_r²SCAN_eV": -0.08, "final-state_part_in_r²SCAN_eV": 0.03}], "in_r²SCAN": {"bader_charge_without_and_with_the_hole_e": [0.3, 0.13], "correction_for_the_hole's_images_already_included_eV": 0.0}}, {"line": "O 1s", "atom": "O5", "which_is": "surface O bonded to 3 Ir, and to Si of the species", "atoms_like_it_with_itself": 1, "bond_lengths_ang": {"Ir": [2.24, 2.24, 2.26], "species Si": [1.71]}, "height_over_the_clean_face's_outermost_heavy_atom_ang": 0.3, "binding_energy_eV": {"r²SCAN": 530.24, "RPBE": 530.3, "PBEsol": 530.52}, "in_r²SCAN": {"bader_charge_without_and_with_the_hole_e": [-1.2, -0.85], "correction_for_the_hole's_images_already_included_eV": 0.0}}, {"line": "Ir 4f7/2", "atom": "Ir6", "which_is": "surface Ir bonded to O and 9 Ir, and to Si of the species", "atoms_like_it_with_itself": 1, "bond_lengths_ang": {"O": [2.26], "Ir": "2.62 to 2.83", "species Si": [2.45]}, "height_over_the_clean_face's_outermost_heavy_atom_ang": -1.2, "binding_energy_eV": {"r²SCAN": 60.61, "RPBE": 60.61, "PBEsol": 60.61}, "shifts": [{"from": "the substrate's own line", "eV": {"r²SCAN": -0.2, "RPBE": -0.2, "PBEsol": -0.2}, "initial-state_part_in_r²SCAN_eV": -0.35, "final-state_part_in_r²SCAN_eV": 0.15}], "in_r²SCAN": {"bader_charge_without_and_with_the_hole_e": [-0.12, -0.26], "correction_for_the_hole's_images_already_included_eV": 0.0}}, {"line": "Ir 4f7/2", "atom": "Ir7", "which_is": "surface Ir bonded to 9 Ir, and to Br of the species", "atoms_like_it_with_itself": 2, "bond_lengths_ang": {"Ir": "2.69 to 2.74", "species Br": [2.51]}, "height_over_the_clean_face's_outermost_heavy_atom_ang": -1.2, "binding_energy_eV": {"r²SCAN": 60.46, "RPBE": 60.47, "PBEsol": 60.48}, "shifts": [{"from": "the substrate's own line", "eV": {"r²SCAN": -0.35, "RPBE": -0.34, "PBEsol": -0.33}, "initial-state_part_in_r²SCAN_eV": -0.43, "final-state_part_in_r²SCAN_eV": 0.08}], "in_r²SCAN": {"bader_charge_without_and_with_the_hole_e": [0.03, -0.13], "correction_for_the_hole's_images_already_included_eV": 0.0}}], "agreement_of_the_functionals": {"shifts_whose_sign_they_agree_on": 5, "shifts_whose_sign_they_disagree_on": 0, "other_shifts_within_0.1_eV_of_zero_in_one_or_more": 1, "their_mean_span": "0.09 eV, or 7% of the shifts' mean size"}, "clean_face's_top_atoms'_binding_energies_in_r²SCAN_eV": ["O bonded to 3 Ir, 0.0 Å deep: 530.22", "Ir bonded to O and 9 Ir, 1.2 Å deep: 60.71", "Ir bonded to 9 Ir, 1.3 Å deep: 60.08", "Ir bonded to 12 Ir, 3.4 Å deep: 60.88"], "structure": {"about": "In Å, with z along the outward normal. The atoms with lines are numbered, and the rest of the species and the slab's nearest atoms follow.", "cell_ang": [[10.844, 0.0, 0.0], [-5.422, 9.391, 0.0], [0.0, 0.0, 22.0]], "atoms": ["Si1 0.00 0.00 0.00", "Br2 -2.52 -0.15 0.06", "Br3 -0.03 0.55 2.17", "Ir4 1.22 -2.52 -2.28", "O5 -0.05 1.44 -0.92", "Ir6 -0.05 -0.23 -2.44", "Ir7 -2.74 -0.17 -2.44", "Br 2.52 0.05 0.05", "Br 0.24 -2.48 0.20", "O 2.76 -3.35 -1.24", "Ir -1.44 2.22 -2.49", "Ir 1.35 2.23 -2.49", "Ir 2.66 -0.16 -2.44", "Ir -0.05 -1.73 -4.61", "Ir -1.41 -2.54 -2.46", "Ir -0.05 -4.89 -2.50", "Ir -1.40 0.61 -4.67", "Ir -2.75 -1.74 -4.65", "Ir -4.10 0.60 -4.66", "Ir -5.46 -0.23 -2.43", "Ir -4.08 2.21 -2.43", "Ir -4.17 -2.50 -2.42", "Ir 1.32 0.60 -4.67", "Ir 2.65 -1.75 -4.60", "Ir 1.31 -4.09 -4.65", "Ir 2.67 -4.96 -2.41", "Ir 4.12 -2.49 -2.42", "O -5.46 1.38 -1.19", "O -2.80 -3.33 -1.18", "Ir -0.04 4.51 -2.50"]}, "run_times": ["the ground state of a slab in VASP, in PBEsol and then RPBE and then r²SCAN (73 atoms): 2,332 s on 16 vCPUs (AMD EPYC).", "a core hole of a slab in VASP, in PBEsol and then RPBE and then r²SCAN, 7 runs (73 atoms): 2,118 to 3,473 s each on 16 vCPUs (AMD EPYC, Intel Xeon)."]}